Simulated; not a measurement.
{"formula": "PdCu5Ga2", "space_group": "Pbam", "property": "Bader charges", "method": {"name": "r²SCAN, with Bader's analysis of the density", "program": "our DFT code", "known_error": "In our tests on over 100 crystals, our DFT code's and VASP's mean charges of an element differed by 0.01 e in the median, and by about 0.3 e at most, in perchlorates, where our DFT code's match a calculation with all the electrons."}, "notes": ["A Bader charge is not an oxidation state: in a salt it's usually smaller, and in an alloy it also counts how the atoms share the space.", "Our own script averages the atoms' charges, and gives any maximum of the density on a bond between two like atoms of a non-metal or metalloid to those atoms.", "Electrons between the atoms, as in an electride, count as an atom's unless the density has a maximum there."], "values": {"mean_charges_e": {"Pd": -0.56, "Cu": -0.03, "Ga": 0.35}, "mean_basin_volumes_Å3": {"Pd": 16.2, "Cu": 11.9, "Ga": 12.6}}, "structure": {"cell": {"a": 5.225, "b": 10.456, "c": 3.69}, "sites": [["Pd", "2a", 0, 0, 0], ["Cu", "2c", 0, 0.5, 0], ["Cu", "4g", 0.0094, 0.2558, 0], ["Cu", "4h", 0.2383, 0.6315, 0.5], ["Ga", "4h", 0.2443, 0.8755, 0.5]], "relaxed_in": "r²SCAN", "starting_structure": "a calculated one from the Alexandria database"}, "ground_state": {"method": "r²SCAN", "program": "our DFT code", "energy_above_hull_meV_per_atom": 34, "magnetic_order": "none"}, "run_times": {"this_property": ["Our DFT code, r²SCAN single point with Bader charges (16 atoms, 420 k-points): 22 s on 16 vCPUs (AMD EPYC)."]}}